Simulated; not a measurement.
{"formula": "CdSnP2", "space_group": "I-42d", "property": "spin–orbit splittings at the band edges", "method": {"name": "r²SCAN with spin–orbit coupling", "program": "dft", "known_error": "In our tests on 11 semiconductors with no atom heavier than tellurium, r²SCAN's split-off energies were typically 5% under the measured ones (in Carrier and Wei, arXiv:cond-mat/0403409), while its gaps are usually too narrow, and its spin splittings have had only one test against measurement (Sakano et al., arXiv:1205.3005)."}, "notes": ["The bands, and so the gap, were made self-consistent with spin–orbit coupling, with no atom moved."], "caution": "The crystal's structure or ground state is in some doubt; see the notes after the results.", "structure": {"cell": {"a": 5.911, "c": 11.551}, "sites": [["Cd", "4a", 0, 0, 0], ["Sn", "4b", 0, 0, 0.5], ["P", "8d", 0.2571, 0.25, 0.125]], "relaxed_in": "r²SCAN+rVV10", "starting_structure": "a calculated one from the Materials Project"}, "values": {"r²SCAN_gap_without_the_coupling_eV": 0.84, "r²SCAN_gap_with_the_coupling_eV": 0.83, "valence_top_at": "Γ", "conduction_bottom_at": "Γ", "valence_split_off_energy_eV": 0.078, "valence_spin_splitting_meV": 0, "valence_spin_splitting_coefficient_α_eV_Å": "under 0.05", "conduction_spin_splitting_meV": 0, "conduction_spin_splitting_coefficient_α_eV_Å": "under 0.05"}, "measured": ["The measured band gap is 1.17 eV, at an unstated temperature, taken here to be of the form with space group I-42d (quoted by Nakatsuka et al., ACS Applied Energy Materials, 2018).", "A measured gap includes the effects of vibrations and of spin–orbit coupling, which usually narrow it, and an optical one is lower again by the exciton's binding. Where the gap is indirect, a value that isn't said to be direct or indirect may be the lowest direct gap.", "Measured: band gap 1.17 eV (chalcopyrite, 298 K, direct).", "Measured: band gap 1.14 eV."], "ground_state": {"method": "r²SCAN+rVV10", "program": "dft", "energy_above_hull_meV_per_atom": 0, "magnetic_order": "none"}, "notes_on_the_results": {"notes": ["Without the coupling, the valence edge at Γ has three levels within 117 meV. With it, the second pair of levels there lies 98 meV lower than the first, and the third 160 meV lower. That fits one threefold level which the crystal field has split, with a split-off energy of 78 meV, though the levels' orbitals weren't examined.", "Without the coupling, the conduction edge isn't a threefold level that lies clear of the other bands, so it gets no split-off energy.", "Spins at the valence edge: the band's two branches lie within 1 meV of each other. Near Γ they have no splitting that is linear in k, or one with a coefficient under 0.05 eV Å.", "Spins at the conduction edge: the band's two branches lie within 1 meV of each other. Near Γ they have no splitting that is linear in k, or one with a coefficient under 0.05 eV Å.", "The remaining notes are on the crystal's structure and ground state.", "At its size, the gap in r²SCAN+rVV10 is typically 20 to 40% too narrow, by our tests, and can be under half the real one."]}, "run_times": {"this_property": ["r²SCAN single point, 2 runs (8 atoms): 5 s (75 k-points) and 7 s (200 k-points) on 4 vCPUs (AMD EPYC).", "r²SCAN single point with band energies, 2 runs (8 atoms, 147 k-points): 8 s (bands at 3 k-points) and 15 s (bands at 70 k-points) on 4 vCPUs (AMD EPYC).", "r²SCAN+SOC single point with band energies (8 atoms, 75 k-points, with a search for the band edges): 28 s on 16 vCPUs (AMD EPYC).", "Together these used 9.8 vCPU-minutes."]}}